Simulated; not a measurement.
{"formula": "BaCo2Si2", "space_group": "I4/mmm", "property": "electric field gradients and quadrupole couplings", "method": {"name": "r²SCAN", "program": "dft", "known_error": "In our tests on 74 crystals, 83 quadrupole couplings of various elements lay typically 10% from the measured ones, and within 25% four times in five, though small ones can be far off."}, "notes": ["The gradients are for atoms at rest. Vzz is the tensor's principal value of largest size. A coupling is the size of eQVzz/h, for the isotope's tabulated quadrupole moment Q (Stone, IAEA, INDC(NDS)-0833, 2021).", "The remaining notes are on the crystal's structure and ground state.", "r²SCAN puts the magnetic metals Cr, Fe and Co too low in energy beside many of their compounds, so one that has been made can seem unstable, most of all where that element is among its competing phases."], "caution": "Some of these results are doubtful; see the notes after them.", "structure": {"cell": {"a": 3.899, "c": 12.283}, "sites": [["Ba", "2a", 0, 0, 0], ["Co", "4d", 0, 0.5, 0.25], ["Si", "4e", 0, 0, 0.3376]], "relaxed_in": "r²SCAN", "starting_structure": "a calculated one from the Open Quantum Materials Database"}, "values": {"sites": {"Ba": {"Vzz_1e21_V_per_m2": -13.2, "asymmetry": 0.0, "isotope": "137Ba", "quadrupole_coupling_size_MHz": 75.5, "highest_NQR_line_MHz": 37.7}, "Co": {"Vzz_1e21_V_per_m2": -2.59, "asymmetry": 0.0, "Vzz_axis": "along c", "isotope": "59Co", "quadrupole_coupling_size_MHz": 26.3, "highest_NQR_line_MHz": 5.64}, "Si": {"Vzz_1e21_V_per_m2": 2.23, "asymmetry": 0.0}}}, "ground_state": {"method": "r²SCAN", "program": "dft", "energy_above_hull_meV_per_atom": 24, "magnetic_order": "none"}, "notes_on_the_results": {"notes": ["By Löwdin's projections, Co's d orbitals hold 8.02 electrons, and dxy + dx²−y² − (dxz + dyz)/2 − dz² is −0.25, with z along the axis of Vzz. These counts move charge from anions to cations, so they compare only between sites with like neighbours, and to about 0.03 electron. A positive imbalance makes Vzz more positive, but uneven p orbitals, which aren't counted, often outweigh it.", "At Ba and Si, a coarser mesh of k-points may change the gradient by up to a quarter, or by 0.04 × 10²¹ V/m² where it is small."]}, "run_times": {"this_property": ["r²SCAN single point with electric field gradients, 2 runs (5 atoms): 15 s (2,048 k-points) and 24 s (3,969 k-points) on 4 vCPUs (AMD EPYC).", "r²SCAN single point (5 atoms, 972 k-points): 11 s on 4 vCPUs (AMD EPYC).", "Together these used 3.3 vCPU-minutes."]}}